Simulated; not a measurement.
{"formula": "Ba3Bi2O6", "space_group": "P-1", "property": "band gap under pressure", "method": {"name": "r²SCAN, from cells of slightly less and more volume with the shape and atoms relaxed, at 0 K", "program": "our DFT code", "known_error": "In our tests of r²SCAN on nine mostly stiff crystals without moments, the gap's dE/d ln V was on average 1.0 eV from the measured one and its dE/dP 7 meV per GPa, though a soft crystal's error per GPa can be many times that."}, "notes": ["The slopes leave out spin–orbit coupling, which can change them."], "structure": {"cell": {"a": 6.344, "b": 9.93, "c": 12.091, "alpha": 74.26, "beta": 89.59, "gamma": 71.58}, "sites": [["Ba", "1a", 0, 0, 0], ["Ba", "2i", 0.1159, 0.7279, 0.7838], ["Ba", "2i", 0.1799, 0.6026, 0.1997], ["Ba", "2i", 0.4065, 0.2095, 0.4254], ["Ba", "2i", 0.4925, 0.0343, 0.799], ["Bi", "2i", 0.0475, 0.8916, 0.3836], ["Bi", "2i", 0.2535, 0.5029, 0.5742], ["Bi", "2i", 0.3497, 0.3398, 0.989], ["O", "2i", 0.0278, 0.4212, 0.3456], ["O", "2i", 0.1181, 0.8757, 0.2193], ["O", "2i", 0.2229, 0.0391, 0.3699], ["O", "2i", 0.2579, 0.9453, 0.6676], ["O", "2i", 0.2758, 0.32, 0.1562], ["O", "2i", 0.2798, 0.1553, 0.9752], ["O", "2i", 0.3049, 0.7449, 0.9835], ["O", "2i", 0.3115, 0.279, 0.6396], ["O", "2i", 0.4449, 0.5557, 0.6853]], "relaxed_in": "r²SCAN", "starting_structure": "a guess, made by putting other elements into another crystal's structure, and relaxing or resizing it with learned potentials"}, "values": {"gap_slope_with_pressure_meV_per_GPa": null, "gap_slope_with_log_volume_eV": null, "least_direct_gap_slope_with_log_volume_eV": null, "hydrostatic_bulk_modulus_GPa": null}, "ground_state": {"method": "r²SCAN", "program": "our DFT code", "energy_above_hull_meV_per_atom": 0, "band_gap_eV": 3.39, "band_gap_with_spin_orbit_eV": 3.33, "magnetic_order": "none"}, "notes_on_the_results": {"notes": ["Under pressure the structure rearranges, with atoms moving by up to 0.15 Å, so the numbers that follow may be far off, and don't count as results. With 2% less and more volume (steps of 0.02 in ln V), and the shape and atoms relaxed, the pressure changes by +0.77 and −0.72 GPa, which is a bulk modulus of 37.3 GPa. Each 1% of volume changes a by 0.35%, b by 0.27% and c by 0.29%, and the angles too. The r²SCAN gap changes by −35 meV when squeezed and by +20 meV when stretched. Those make no single slope, as the bottom of the conduction bands moves to another k-point when stretched. The squeezed side alone gives a dE/d ln V of 1.73 eV and the stretched side 1.01, and neither counts as a result. The least direct gap changes by −1 meV when squeezed and by +7 meV when stretched, so its dE/d ln V is 0.20 eV and its dE/dP is −5.4 meV per GPa.", "The remaining notes are on the crystal's structure and ground state.", "An estimate puts this formula's other structure higher. It rests on a stored DFT result in VASP's r²SCAN, shifted by a fit to the scale of our DFT code's r²SCAN. Only the shift depends on a structure that a learned potential relaxed.", "Without spin–orbit coupling, a wide gap in r²SCAN of an oxide of Bi is typically within about 10% of the measured edge of absorption."]}, "run_times": {"this_property": ["Our DFT code, r²SCAN relaxation in a fixed cell, 11 runs (33 atoms, 72 k-points): from 75 s (4 steps) to 2.3 min (7 steps) on 16 vCPUs (AMD EPYC), summing to 19 min.", "Our DFT code, r²SCAN single point with band energies, 3 runs (33 atoms, 18 k-points, bands at 45 k-points): 18 to 34 s each on 16 vCPUs (AMD EPYC), summing to 80 s.", "Together these used 5.4 vCPU-hours."]}}